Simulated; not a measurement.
{"formula": "LiHfIrSi", "space_group": "F-43m", "property": "band gap", "method": {"name": "HSE06, without phonons or spin–orbit coupling, but for the values that name the coupling", "program": "dft", "known_error": "In our tests on nine compounds of Pd, Pt or Ir without moments, none an oxide, fluoride or chloride, HSE06 missed the measured gap by 0.3 eV on average, either way."}, "notes": ["In our tests on eight semiconductors of Ru or Ir, HSE06's gaps were 0.3 eV wider than measured on average, and r²SCAN's were the nearer in six.", "The change that spin–orbit coupling makes to the gap is from HSE06 made self-consistent with it."], "values": {"band_gap_eV": 2.46, "gap_type": "indirect", "valence_top_at": "L", "conduction_bottom_at": "X", "least_direct_gap_eV": 3.04, "least_direct_gap_at": "L", "band_gap_with_spin_orbit_eV": 2.43, "least_direct_gap_with_spin_orbit_eV": 2.84}, "structure": {"cell": {"a": 6.149}, "sites": [["Li", "4a", 0, 0, 0], ["Hf", "4c", 0.25, 0.25, 0.25], ["Ir", "4b", 0.5, 0.5, 0.5], ["Si", "4d", 0.75, 0.75, 0.75]], "relaxed_in": "r²SCAN", "starting_structure": "a calculated one from the Open Quantum Materials Database"}, "ground_state": {"method": "r²SCAN", "program": "dft", "energy_above_hull_meV_per_atom": 0, "band_gap_eV": 1.98, "band_gap_with_spin_orbit_eV": 1.95, "magnetic_order": "none"}, "run_times": {"this_property": ["HSE06 single point with band energies (4 atoms, 6×6×6 k-mesh, bands at 3 k-points): 13 s on 16 vCPUs (Intel Xeon).", "HSE06 single point (4 atoms, 4×4×4 k-mesh): 5 s on 16 vCPUs (Intel Xeon).", "HSE06+SOC single point (4 atoms, 4×4×4 k-mesh): 25 s on 16 vCPUs (Intel Xeon).", "Together these used 11 vCPU-minutes."]}}